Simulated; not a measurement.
{"formula": "C11H11Cl4N3OPd", "space_group": "P-1", "property": "band gap", "method": {"name": "HSE06, without phonons or spin–orbit coupling, but for the values that name the coupling", "program": "dft", "known_error": ""}, "notes": ["If this gap lies between the filled and the empty d levels of Pd, excitations within that shell can absorb light far below it.", "HSE06's band edges were sought on its k-mesh, at points where the ground state's bands lie at or near their edges, and where its own levels pointed to a narrower gap. So a place that symmetry doesn't fix is usually taken from those bands, and is only rough.", "Coordinates of k are in the reciprocal axes of the conventional cell."], "values": {"band_gap_eV": 2.82, "gap_type": "indirect, but nearly direct", "valence_top_at": "zone-boundary point k = (0.5, −0.5, 0.5)", "conduction_bottom_at": "zone-boundary point k = (0.5, 0, −0.5)", "least_direct_gap_eV": 2.85, "least_direct_gap_at": "near k = (0.29, 0.36, 0.14)", "band_gap_with_spin_orbit_eV": 2.74}, "structure": {"cell": {"a": 6.827, "b": 8.078, "c": 13.589, "alpha": 103.35, "beta": 93.06, "gamma": 105.91}, "sites": [["Pd", "2i", 0.0329, 0.3119, 0.2658], ["C", "2i", 0.1668, 0.3215, 0.9514], ["C", "2i", 0.224, 0.9734, 0.4881], ["C", "2i", 0.2343, 0.4886, 0.017], ["C", "2i", 0.3008, 0.7996, 0.5932], ["C", "2i", 0.3198, 0.1268, 0.5615], ["C", "2i", 0.3256, 0.2046, 0.0659], ["C", "2i", 0.3476, 0.514, 0.1106], ["C", "2i", 0.4001, 0.9488, 0.6696], ["C", "2i", 0.409, 0.1165, 0.6547], ["C", "2i", 0.393, 0.3697, 0.1356], ["C", "2i", 0.4223, 0.7027, 0.1747], ["O", "2i", 0.4195, 0.8248, 0.1367], ["N", "2i", 0.2152, 0.1862, 0.9779], ["N", "2i", 0.2154, 0.8144, 0.5056], ["N", "2i", 0.5024, 0.2753, 0.726], ["H", "2i", 0.0789, 0.2907, 0.8773], ["H", "2i", 0.1453, 0.7023, 0.448], ["H", "2i", 0.1727, 0.0617, 0.9267], ["H", "2i", 0.1546, 0.972, 0.414], ["H", "2i", 0.2036, 0.6002, -0.0052], ["H", "2i", 0.2915, 0.666, 0.5981], ["H", "2i", 0.3259, 0.254, 0.5463], ["H", "2i", 0.3576, 0.0866, 0.0783], ["H", "2i", 0.4691, 0.9352, 0.7393], ["H", "2i", 0.4749, 0.6142, 0.301], ["H", "2i", 0.4878, 0.3817, 0.2048], ["Cl", "2i", 0.041, 0.4171, 0.7081], ["Cl", "2i", 0.0833, 0.0349, 0.2439], ["Cl", "2i", 0.2005, 0.7971, 0.88], ["Cl", "2i", 0.2893, 0.4277, 0.4035]], "relaxed_in": "r²SCAN+rVV10", "starting_structure": "a measured one from the Crystallography Open Database"}, "ground_state": {"method": "r²SCAN+rVV10", "program": "dft", "energy_above_hull_meV_per_atom": 201, "band_gap_eV": 1.71, "magnetic_order": "none"}, "notes_on_the_results": {"notes": ["The gap with spin–orbit coupling is HSE06's, less the 0.08 eV that the coupling takes from the gap in r²SCAN on this structure."]}, "run_times": {"this_property": ["HSE06 single point with band energies (62 atoms, 18 k-points, bands at 10 k-points): 62 s on 32 vCPUs (Intel Xeon).", "r²SCAN single point, 2 runs (62 atoms): 14 s (18 k-points) and 28 s (64 k-points) on 16 vCPUs (Intel Xeon).", "r²SCAN single point with band energies, 3 runs (62 atoms, 18 k-points): from 16 s (bands at 15 k-points) to 40 s (bands at 94 k-points) on 16 vCPUs (Intel Xeon), summing to 88 s.", "r²SCAN+SOC single point with band energies (62 atoms, 18 k-points, with a search for the band edges over many further k-points): 64 s on 16 vCPUs (Intel Xeon).", "Together these used 85 vCPU-minutes.", "Of these, the runs added for a study of the band edges with spin–orbit coupling (methods run: r²SCAN, r²SCAN+SOC) used 52 vCPU-minutes.", "A calculation may also rest on runs that weren't added for it."]}}